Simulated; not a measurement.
{"material": "P6/mmm LaGa₂(10-12) on Fd-3m Fe₃O₄(100)", "family": "joints between two conductors", "design": {"substrate": "Fe3O4", "film": "LaGa2", "fit": 1}, "method": "One abrupt interface between two stoichiometric slabs in vacuum, at 0 K, with the film strained to the substrate. Indices are on the axes of each space group's standard setting. Each crystal was relaxed beforehand in r²SCAN+rVV10 in VASP. The learned potential PET-MAD ranked its faces and endings, and with D3 chose the arrangement, and but for magnetic metals and some other magnets set the film's thinning and inner displacements and each slab's far face, which DFT holds as they are. r²SCAN+rVV10 in our DFT code (PAW, 480 eV, dipole correction) relaxed up to 6 Å on each side of the interface, and the same atoms of each slab alone, for up to three pairs of endings. The values are those of the pair with the highest work of separation less the cost of its two cuts, which is the potential's less what the bare slabs gain in DFT.", "check_against_measurements": {"summary": "The works were compared with published values for 30 pairs. The 6 pairs of solid elements, whose values rest on estimated surface energies, were 0.27 J/m² off (root mean square), but the 24 of a metal on a carbide, nitride or boride, mostly measured as liquid drops and then raised by 28% (the median by which the solid metals' calculated surface energies exceed their liquids' measured surface tensions), were 1.3 J/m² too high on average, and their differences hardly beat predicting none (1.15 against 1.26 J/m²). The work functions of 41 faces, nearly all of elements, were 0.31 eV off, and 0.11 eV too low on average. Works between other compounds, and the distance, are unchecked. About a fifth of the library was added after this comparison: most of its magnets, ordered alloys and semimetals, every crystal of over 24 atoms, and those with Pr, Nd or a noble gas.", "properties": {"work of separation": {"bar": "missed, with an error in a change of 1.18 J/m², against a bar of 0.45 and 1.44 for predicting no change", "least_change_taken_as_resolved": "1.45 J/m²"}, "contact potential": {"bar": "missed, with an error in a change of 0.41 eV, against a bar of 0.30 and 0.82 for predicting no change", "least_change_taken_as_resolved": "0.45 eV"}}}, "warnings": ["r²SCAN often makes a magnetic metal's moments too large, as it may Fe₃O₄'s.", "Nothing tests how far the two crystals would react in time, or whether this interface could be grown. Other faces, endings or oxygen contents can give very different values."], "caution": "Some of these results are doubtful; see the notes after them.", "substrate": {"formula": "Fe3O4", "space_group": "Fd-3m", "lattice_lengths_A": [8.33, 8.33, 8.33], "face": "(100)", "cells_in_the_ending": 1, "outer_planes_before_relaxing": "Fe₂O₄, Fe at 1.1 Å, Fe₂O₄ at 2.1 Å", "on_the_relaxed_bare_face": "each element's outermost atom lies at a depth of 0.0 Å for O and 0.1 Å for Fe", "bare_work_function_eV": 4.88}, "film": {"formula": "LaGa2", "space_group": "P6/mmm", "lattice_lengths_A": [4.283, 4.283, 4.457], "face": "(10-12)", "cells_in_the_ending": 1, "outer_planes_before_relaxing": "La, Ga at 0.6 Å, Ga at 1.3 Å, La at 1.9 Å", "on_the_relaxed_bare_face": "each element's outermost atom lies at a depth of 0.0 Å for La and 0.5 Å for Ga", "note": "The lattice lengths are the unstrained crystal's, and the bare levels the strained film's.", "bare_work_function_eV": 2.69}, "fit": "2 cells of LaGa₂(10-12) on 2 of Fe₃O₄(100), with [10-1-1] along [001], in 69.4 Å² and 126 atoms; the film is strained by −2.8% and −3.8% in the plane and +2.9% along its normal", "values": {"work_of_separation_J_per_m2": 2.38, "shortest_distance_across_A": 2.05, "contact_potential_eV": -2.19}, "standard_errors": {}, "definitions": {"work_of_separation_J_per_m2": "The energy to part the interface into two relaxed slabs, with the film still strained.", "shortest_distance_across_A": "The shortest distance between an atom of the substrate and one of the film.", "contact_potential_eV": "The film's work function less the substrate's, on the bare faces that join."}, "search": ["the learned potential PET-MAD, with D3's dispersion, relaxed 32 placings of 4 pairs of endings, and has a work of separation of 1.97 J/m² for this one", "Fe₃O₄ ends, before relaxing and in one cell of its face, in Fe₂O₄, Fe at 1.1 Å, Fe₂O₄ at 2.1 Å", "LaGa₂ ends, before relaxing and in one cell of its face, in La, Ga at 0.6 Å, Ga at 1.3 Å, La at 1.9 Å", "the potential has no spin, and was given V in place of Fe", "in the search, magnetic Fe₃O₄ kept its bulk's structure throughout"], "other_endings": ["in the same DFT with Fe₃O₄ ending in Fe, Fe₂O₄ at 1.0 Å, Fe at 2.1 Å, which ranks 0.32 J/m² behind: contact potential −1.24 eV and work of separation 1.85 J/m², with a bare work function of 3.93 eV for Fe₃O₄ and La–O nearest across (its joined cell's furthest atom, of Fe, moved 0.58 Å)", "in the same DFT with Fe₃O₄ ending in Fe, Fe₂O₄ at 1.0 Å, Fe at 2.1 Å and LaGa₂ ending in Ga, Ga at 0.6 Å, La at 1.3 Å, Ga at 1.9 Å, which ranks 0.52 J/m² behind: contact potential +0.31 eV and work of separation 1.63 J/m², with a bare work function of 3.93 eV for Fe₃O₄, a bare work function of 4.24 eV for LaGa₂ and Ga–O nearest across (its joined cell's furthest atom, of Ga, moved 1.72 Å; less sure, for a rearranged joined cell and the start of a reaction or of mixing)"], "bonding": "shortest distance across 2.05 Å (Ga–O, the film's atom first); contacts within 1.17 times their covalent radii and 0.7 Å of both atoms' shortest: Ga–O 1.4 per nm² at 2.05 Å, La–O 13.0 per nm² at 2.16–2.76 Å, Ga–Fe 2.9 per nm² at 2.67–2.80 Å", "magnetism": ["bulk Fe₃O₄ is ferrimagnetic, with 3.8 µB on Fe (opposed) and 3.8 µB on Fe and 4.0 µB for each formula unit, which came lowest from 7 collinear starts in VASP's r²SCAN before it was relaxed, by 116 meV for each magnetic atom; longer and non-collinear orders weren't tried, and the real crystal's may differ", "in our DFT code's spheres, which differ from VASP's, its magnetic atoms nearest the interface have 3.3 to 3.4 µB on Fe, against 3.7 µB on Fe at the bare face; inside the slab they have 3.5 µB on Fe", "with spins started as in the bulk, the joined cell has 49.9 µB, and its parts 54.1"], "moments_of_the_structures_atoms_bohr_magnetons": [-2.89, 0.02, 0.02, 3.56, 3.53, 0.13, 0.14, -3.53, 0.09, 0.09, 3.66, 3.65, 0.11, 0.09, -3.53, 0.07, 0.08, 3.63, 3.65, 0.06, 0.07, -3.51, 0.09, 0.06, 3.56, 3.57, 0.07, 0.04, -3.5, -0.01, 0.02, 3.57, 3.57, 0.08, 0.04, -3.54, 0.2, 0.21, 3.3, 3.45, 0.02, 0.03, -2.87, 0.0, 0.02, 3.54, 3.54, 0.14, 0.14, -3.53, 0.1, 0.09, 3.66, 3.65, 0.1, 0.09, -3.53, 0.07, 0.07, 3.6, 3.61, 0.05, 0.06, -3.53, 0.08, 0.06, 3.55, 3.55, 0.06, 0.06, -3.49, 0.04, 0.02, 3.51, 3.52, 0.04, 0.06, -3.42, 0.21, 0.22, 3.37, 3.38, -0.04, -0.04, 0.0, -0.0, -0.0, -0.0, 0.0, -0.0, -0.0, 0.0, -0.0, 0.0, 0.0, 0.0, -0.0, 0.0, 0.01, 0.0, -0.0, 0.03, 0.01, -0.01, 0.02, 0.0, -0.0, -0.0, -0.0, 0.0, 0.0, -0.0, 0.0, 0.0, 0.0, -0.0, -0.0, -0.0, 0.0, 0.01, 0.0, 0.0, 0.01, 0.02, 0.0, 0.01], "structure": {"cell_A": [[5.89, 5.89, 0.0], [-5.89, 5.89, 0.0], [0.0, 0.0, 40.32]], "symbols": "Fe O O Fe Fe O O Fe O O Fe Fe O O Fe O O Fe Fe O O Fe O O Fe Fe O O Fe O O Fe Fe O O Fe O O Fe Fe O O Fe O O Fe Fe O O Fe O O Fe Fe O O Fe O O Fe Fe O O Fe O O Fe Fe O O Fe O O Fe Fe O O Fe O O Fe Fe O O Ga Ga La Ga Ga La Ga Ga La Ga Ga La Ga Ga La Ga Ga La Ga Ga La Ga Ga La Ga Ga La Ga Ga La Ga Ga La Ga Ga La Ga Ga La Ga Ga La", "substrate_atoms": 84, "positions_from_the_learned_potential_A": [[-0.0, 5.89, 7.37], [2.95, 4.36, 8.37], [-2.95, 7.42, 8.37], [1.47, 2.95, 8.41], [-1.47, 8.84, 8.41], [-0.0, 7.42, 8.45], [-0.0, 10.25, 8.45], [-2.95, 5.89, 9.45], [-1.42, 8.84, 10.45], [1.42, 2.95, 10.45], [-0.0, 4.42, 10.49], [-0.0, 1.47, 10.49], [-4.47, 5.89, 10.53], [-1.42, 5.89, 10.53], [-2.95, 8.84, 11.53], [-0.0, 7.31, 12.54], [-0.0, 10.36, 12.54], [-1.47, 5.89, 12.57], [-4.42, 5.89, 12.57], [2.95, 4.47, 12.61], [-2.95, 7.31, 12.61], [-0.0, 8.84, 13.62], [-4.36, 5.89, 14.62], [-1.53, 5.89, 14.62], [-2.95, 7.36, 14.66], [2.95, 4.42, 14.66], [-1.53, 8.84, 14.7], [1.53, 2.95, 14.7], [0.0, 0.0, 15.7], [2.95, 4.36, 16.7], [-2.95, 7.42, 16.7], [1.47, 2.95, 16.74], [-1.47, 8.84, 16.74], [-0.0, 7.42, 16.78], [0.0, 4.36, 16.78], [-2.95, 5.89, 17.78], [-1.42, 8.84, 18.78], [1.42, 2.95, 18.78], [-0.0, 4.42, 18.82], [-0.0, 1.47, 18.82], [-4.47, 5.89, 18.86], [-1.42, 5.89, 18.86], [5.89, 5.89, 7.37], [-2.95, 4.36, 8.37], [2.95, 7.42, 8.37], [1.47, 8.84, 8.41], [-1.47, 2.95, 8.41], [-0.0, 1.53, 8.45], [-0.0, 4.36, 8.45], [2.95, 5.89, 9.45], [-1.42, 2.95, 10.45], [1.42, 8.84, 10.45], [-0.0, 10.31, 10.49], [0.0, 7.36, 10.49], [1.42, 5.89, 10.53], [4.47, 5.89, 10.53], [2.95, 8.84, 11.53], [-0.0, 1.42, 12.54], [-0.0, 4.47, 12.54], [4.42, 5.89, 12.57], [1.47, 5.89, 12.57], [-2.95, 4.47, 12.61], [2.95, 7.31, 12.61], [-0.0, 2.95, 13.62], [1.53, 5.89, 14.62], [4.36, 5.89, 14.62], [2.95, 7.36, 14.66], [-2.95, 4.42, 14.66], [-1.53, 2.95, 14.7], [1.53, 8.84, 14.7], [0.0, 5.89, 15.7], [-2.95, 4.36, 16.7], [2.95, 7.42, 16.7], [1.47, 8.84, 16.74], [-1.47, 2.95, 16.74], [-0.0, 1.53, 16.78], [-0.0, 10.25, 16.78], [2.95, 5.89, 17.78], [-1.42, 2.95, 18.78], [1.42, 8.84, 18.78], [-0.0, 10.31, 18.82], [-0.0, 7.36, 18.82], [1.42, 5.89, 18.86], [4.47, 5.89, 18.86], [3.74, 5.66, 32.95], [3.08, 7.95, 32.37], [-2.05, 8.71, 32.14], [-4.21, 6.55, 31.28], [0.96, 2.89, 30.62], [4.72, 6.65, 30.02], [2.55, 4.47, 29.73], [1.71, 6.58, 28.83], [-3.39, 7.37, 28.14], [0.24, 11.01, 27.56], [-0.5, 1.43, 26.9], [3.16, 5.09, 26.25], [1.0, 2.91, 25.75], [0.18, 5.12, 24.95], [-5.01, 5.73, 24.32], [-1.31, 9.46, 23.57], [3.75, 5.74, 22.81], [1.57, 3.51, 22.82], [-0.46, 1.29, 21.75], [-0.92, 3.73, 21.23], [2.73, 7.68, 20.27], [0.79, 8.61, 32.95], [0.13, 10.89, 32.37], [0.9, 5.77, 32.14], [-1.27, 3.61, 31.28], [-1.99, 5.83, 30.62], [1.78, 9.6, 30.02], [-0.4, 7.42, 29.73], [-1.24, 9.53, 28.83], [-0.44, 4.43, 28.14], [3.19, 8.07, 27.56], [-3.45, 4.37, 26.9], [0.22, 8.04, 26.25], [-2.0, 5.81, 25.64], [-2.72, 7.97, 24.92], [-2.0, 2.82, 24.28], [1.68, 6.64, 23.72], [0.85, 8.75, 22.65], [-1.2, 6.54, 22.21], [-3.32, 4.46, 21.96], [-4.06, 6.69, 21.13], [3.07, 3.78, 20.22]], "relaxed_positions_A": [[0.0, 5.89, 7.37], [2.95, 4.36, 8.37], [-2.95, 7.42, 8.37], [1.47, 2.95, 8.41], [-1.47, 8.84, 8.41], [0.0, 7.42, 8.45], [0.0, 10.25, 8.45], [-2.95, 5.89, 9.45], [-1.42, 8.84, 10.45], [1.42, 2.95, 10.45], [0.0, 4.42, 10.49], [0.0, 1.47, 10.49], [-4.47, 5.89, 10.53], [-1.42, 5.89, 10.53], [-2.95, 8.84, 11.53], [0.0, 7.31, 12.54], [0.0, 10.36, 12.54], [-1.47, 5.89, 12.57], [-4.42, 5.89, 12.57], [2.95, 4.47, 12.61], [-2.95, 7.31, 12.61], [0.0, 8.84, 13.62], [-4.3, 5.89, 14.62], [-1.49, 5.86, 14.6], [-2.9, 7.34, 14.68], [3.01, 4.39, 14.64], [-1.54, 8.81, 14.7], [1.51, 2.93, 14.75], [0.05, 0.01, 15.71], [3.0, 4.27, 16.71], [-2.87, 7.42, 16.79], [1.41, 2.92, 16.77], [-1.37, 8.77, 16.82], [0.11, 7.42, 16.63], [0.06, 4.45, 16.83], [-2.81, 5.95, 17.97], [-1.27, 8.83, 18.84], [1.33, 3.05, 18.79], [-0.05, 4.46, 19.02], [0.07, 1.5, 19.1], [-4.39, 5.96, 19.09], [-1.24, 6.01, 19.14], [5.89, 5.89, 7.37], [-2.95, 4.36, 8.37], [2.95, 7.42, 8.37], [1.47, 8.84, 8.41], [-1.47, 2.95, 8.41], [0.0, 1.53, 8.45], [0.0, 4.36, 8.45], [2.95, 5.89, 9.45], [-1.42, 2.95, 10.45], [1.42, 8.84, 10.45], [0.0, 10.31, 10.49], [0.0, 7.36, 10.49], [1.42, 5.89, 10.53], [4.47, 5.89, 10.53], [2.95, 8.84, 11.53], [0.0, 1.42, 12.54], [0.0, 4.47, 12.54], [4.42, 5.89, 12.57], [1.47, 5.89, 12.57], [-2.95, 4.47, 12.61], [2.95, 7.31, 12.61], [0.0, 2.95, 13.62], [1.63, 5.88, 14.6], [4.42, 5.89, 14.64], [3.02, 7.38, 14.63], [-2.93, 4.4, 14.75], [-1.5, 2.97, 14.75], [1.55, 8.85, 14.64], [0.06, 5.86, 15.63], [-2.84, 4.47, 16.82], [3.0, 7.51, 16.69], [1.63, 8.95, 16.64], [-1.3, 2.99, 16.84], [0.04, 1.46, 16.86], [0.05, 10.22, 16.73], [3.04, 5.9, 17.55], [-1.39, 2.86, 18.81], [1.36, 8.83, 18.77], [0.17, 10.39, 18.78], [0.04, 7.35, 18.57], [1.65, 5.94, 18.92], [4.44, 5.82, 18.88], [3.89, 5.55, 32.97], [3.23, 7.83, 32.39], [-1.9, 8.6, 32.16], [-4.06, 6.44, 31.3], [1.11, 2.77, 30.64], [4.88, 6.53, 30.04], [2.7, 4.36, 29.75], [1.86, 6.47, 28.84], [-3.24, 7.26, 28.16], [0.4, 10.89, 27.58], [-0.35, 1.31, 26.92], [3.31, 4.98, 26.26], [1.1, 2.74, 25.64], [0.33, 4.98, 24.97], [-4.92, 5.64, 24.34], [-1.16, 9.29, 23.53], [3.9, 5.61, 22.87], [1.73, 3.28, 22.72], [-0.38, 1.21, 21.85], [-0.86, 3.63, 21.43], [2.86, 7.72, 20.05], [0.95, 8.49, 32.97], [0.28, 10.78, 32.39], [1.05, 5.65, 32.16], [-1.11, 3.49, 31.3], [-1.83, 5.71, 30.64], [1.93, 9.48, 30.04], [-0.25, 7.3, 29.75], [-1.08, 9.41, 28.84], [-0.29, 4.31, 28.16], [3.34, 7.95, 27.58], [-3.3, 4.26, 26.92], [0.37, 7.92, 26.26], [-1.92, 5.64, 25.46], [-2.53, 7.92, 25.06], [-1.88, 2.66, 24.34], [1.77, 6.44, 23.65], [1.09, 8.64, 22.87], [-1.05, 6.51, 21.84], [-3.19, 4.4, 22.09], [-3.97, 6.57, 21.0], [3.08, 3.99, 19.94]], "largest_force_eV_per_A": 0.062}, "notes_on_the_results": {"warnings": ["The joined cell has rearranged, moving an atom of La in LaGa₂ by 2.4 Å, and another search could end elsewhere.", "The crystals have begun to react or mix, and the values include that. These atoms have lost at least half of their shortest bonds to their own crystal, and are bonded to the other: 1 La of LaGa₂ (from Ga to O)."]}, "run_times": ["structure search with the learned potential PET-MAD and D3 (126 atoms): 167 s on 16 vCPUs (Intel Xeon).", "r²SCAN+rVV10 relaxation of a slab in our DFT code, 13 runs (42 to 126 atoms): 70 to 4,643 s each on 16 vCPUs (AMD EPYC, Intel Xeon).", "r²SCAN+rVV10 single point of a slab in our DFT code, 3 runs (126 atoms): 522 to 1,024 s each on 60 vCPUs (AMD EPYC, Intel Xeon).", "r²SCAN+rVV10 single point of a slab in our DFT code, 4 runs (42 to 84 atoms): 83 to 582 s each on 16 vCPUs (AMD EPYC, Intel Xeon)."]}